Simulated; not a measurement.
{"formula": "K4RaU3O12", "space_group": "R-3m", "property": "refractive index and optical absorption", "method": {"name": "r²SCAN with spin–orbit coupling, by independent particles, with the shift that would give HSE06's gap without the coupling, and without excitons, local fields or phonons", "program": "dft", "known_error": "In our tests it missed 15 measured gaps of compounds of Tl, Pb or Bi by 0.4 eV on average, mostly too low, and eight refractive indices were 4% too high."}, "notes": ["Each transition is smeared by 0.1 eV, which limits how well an onset is placed.", "The remaining notes are on the crystal's structure and ground state.", "Nearly all the compounds of Ra from which the hull is built are copies of like elements' compounds, so a missing competing phase is likelier than usual.", "Where empty 5f levels set the gap, that in r²SCAN can be far narrower than a hybrid functional's, and we haven't tested it against measurement.", "With spin–orbit coupling a gap in r²SCAN is usually too narrow, so it needn't be nearer the real one than the gap without."], "caution": "Some of these results are doubtful; see the notes after them.", "structure": {"cell": {"a": 12.35, "c": 7.775}, "sites": [["K", "3a", 0, 0, 0], ["K", "9d", 0.5, 0, 0.5], ["Ra", "3b", 0, 0, 0.5], ["U", "9e", 0.5, 0, 0], ["O", "18g", 0.249, 0, 0.5], ["O", "18h", 0.0916, 0.9084, 0.2041]], "relaxed_in": "r²SCAN", "starting_structure": "a guess, made by putting other elements into another crystal's structure, with its cell estimated from like compounds, by learned potentials and a fit to DFT's volumes"}, "values": {"refractive_index_at_long_wavelengths": 1.9, "electronic_permittivity": 3.63, "refractive_index_at_589_nm": 1.95, "refractive_index_at_589_nm_by_polarisation": {"across c": 1.96, "along c": 1.94}, "birefringence_at_long_wavelengths": 0.023, "birefringence_at_589_nm": 0.023, "abbe_number": 26, "onset_of_direct_absorption_at_1_per_μm_eV": 3.71, "onset_above_band_gap_eV": 0.27, "onset_of_direct_absorption_at_10_per_μm_eV": 4.46, "direct_absorption_at_589_nm_per_μm": 0, "efficiency_of_an_ideal_solar_cell_0.5_μm_thick_by_direct_absorption_percent": 0.6}, "ground_state": {"method": "r²SCAN", "program": "dft", "energy_above_hull_meV_per_atom": 4, "magnetic_order": "none"}, "notes_on_the_results": {"notes": ["Every transition is moved up by 1.64 eV, which without the coupling would make the least direct gap 4.04 eV, as in HSE06. The coupling narrows r²SCAN's least direct gap by 0.57 eV, to 1.83 eV, which the shift makes 3.47 eV. It narrows r²SCAN's band gap by 0.57 eV, and the same change turns the 4.01 eV in HSE06 into 3.44 eV.", "The polarisations' onsets lie close together: their spread, from where one reaches 1 per μm to where all do, is 0.05 eV.", "Up to 10 eV, the mean ε₂, smoothed by 0.1 eV, has peaks of 2.3 at 5.9 eV and 2.7 at 8.7 eV.", "Without the coupling, by the same functional and shift, absorption would reach 1 per μm at 4.24 eV, which is 0.23 eV above its band gap of 4.01 eV; the index at 589 nm would be 1.96; the Abbe number would be 26.4; a film's efficiency would be 0.0%.", "With an empty 5f shell, the real absorption can begin far under HSE06's gap. UO₃'s begins about 1 eV under it (Wei et al., Chem. Sci. 16, 6744, 2025), and uranyl salts absorb from 2.5 eV (Skrodzki et al., Sci. Rep. 8, 11629, 2018), though our HSE06 gives UO₂F₂ a gap of 5.0 eV. r²SCAN misplaces the f levels of uranium, so the transitions from or to them are unreliable.", "HSE06's own gap with the coupling is 3.28 eV, where this spectrum takes 3.44."]}, "run_times": {"this_property": ["HSE06 single point with band energies (20 atoms, 3×3×3 k-mesh, bands at 3 k-points): 1.8 min on 32 vCPUs (Intel Xeon).", "r²SCAN+SOC single point with band energies (20 atoms, 3×3×3 k-mesh, with a search for the band edges over many further k-points): 3.5 min on 16 vCPUs (Intel Xeon).", "r²SCAN+SOC single point with independent-particle optics (20 atoms, 32 k-points, 2,048-point k-mesh for the optics, 220 empty bands): 56 min on 32 vCPUs (Intel Xeon).", "r²SCAN single point with independent-particle optics (20 atoms, 32 k-points, 2,048-point k-mesh for the optics, 110 empty bands): 6.3 min on 16 vCPUs (Intel Xeon).", "r²SCAN single point with independent-particle optics (20 atoms, 4×4×4 k-mesh, 110 empty bands, k·p interpolation between the k-points): 15 min on 4 vCPUs (Intel Xeon).", "Together these used 34 vCPU-hours."]}}